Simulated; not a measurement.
{"formula": "Nd3IrO7", "space_group": "Pm", "property": "lattice thermal conductivity", "of": {"temperature_K": 300}, "method": {"name": "harmonic phonons by finite displacements in r²SCAN", "program": "Our DFT code for the forces and phonopy 4.13 for the interpolation, with our own scripts for the force constants and sums", "known_error": "In our tests of r²SCAN, 11 of 136 crystals with a measured structure had an imaginary mode, and in 7 crystals whose lowest mode was at 20i to 73i cm⁻¹, VASP's lay within 9 cm⁻¹ of it."}, "notes": ["Wavevectors q are in the reciprocal axes of the conventional cell.", "Our tests of these vibrations against measurement had no crystal with a partly filled 4f shell in the core.", "The values leave out spin–orbit coupling.", "The remaining notes are on the crystal's structure and ground state.", "The crystal's structure is within 0.1 Å of space group Amm2.", "Nd is calculated as trivalent, with its 4f electrons held in the core, so their moment and levels are left out. Its PAW file is pslibrary's, regenerated with an added f projector that was set by agreement with VASP.", "The ground state's values with spin–orbit coupling are our DFT code's without it, plus the changes that VASP finds in r²SCAN, since our DFT code can't add it with our PAW files that hold 4f electrons in the core.", "The magnetic orders were compared without spin–orbit coupling, which is strong on Ir, and can change which is lowest.", "r²SCAN can choose the wrong magnetic order, or give one to a crystal that really has none."], "caution": "Some of these results are doubtful; see the notes after them.", "values": {"conductivity_W_per_m_K": null}, "structure": {"cell": {"a": 6.606, "b": 7.492, "c": 6.698, "beta": 110.81}, "sites": [["Nd", "1a", 0, 0, 0], ["Nd", "1a", 0.4352, 0, 0.5621], ["Nd", "1b", 0.0528, 0.5, 0.1584], ["Nd", "1b", 0.6064, 0.5, 0.6171], ["Nd", "2c", 0.5565, 0.2473, 0.1203], ["Ir", "2c", 0.0186, 0.2515, 0.5791], ["O", "1a", 0.1075, 0, 0.6736], ["O", "1a", 0.3678, 0, 0.1992], ["O", "1a", 0.6266, 0, 0.9233], ["O", "1b", 0.4219, 0.5, 0.2477], ["O", "1b", 0.6735, 0.5, 0.9757], ["O", "1b", 0.922, 0.5, 0.4829], ["O", "2c", 0.0653, 0.2918, 0.8829], ["O", "2c", 0.3128, 0.2959, 0.6135], ["O", "2c", 0.7093, 0.2095, 0.5226], ["O", "2c", 0.9519, 0.2114, 0.2642]], "relaxed_in": "r²SCAN", "starting_structure": "a calculated one from the Materials Project"}, "ground_state": {"method": "r²SCAN", "program": "our DFT code", "energy_above_hull_meV_per_atom": 10, "magnetic_order_without_4f_moments": "antiferromagnetic"}, "notes_on_the_results": {"notes": ["No conductivity was calculated, since the Boltzmann equation needs every phonon to be real.", "With so small a gap the electrons are smeared by 0.15 eV, as a metal's are, which can put some of them across it.", "There are imaginary modes at 3 of the 8 wavevectors that were calculated. The lowest calculated mode is 57i cm⁻¹ at q = (0, 0, 1/2). It has 50% of its kinetic energy on O and 43% on Nd. O moves furthest. So the crystal would distort at 0 K, unless zero-point motion prevents it. Heat can make such a structure stable, which harmonic phonons can't show.", "The remaining notes are on the crystal's structure and ground state.", "The crystal's relaxation began in space group Cmcm with 22 atoms in the primitive cell, and didn't keep that symmetry.", "The crystal lies 10 meV per atom above another structure of this formula, one from the Materials Project in space group P2_1/c.", "The pattern of the opposed spins is in doubt, since the order that was lowest in rougher runs seems to lack a change of structure by which the ground state gained.", "The ground state's band edges weren't searched for again with spin–orbit coupling, so its gap with that may be too wide.", "Without a U, the gap in r²SCAN of a compound with moments on an open d shell can be several times too narrow.", "By the formula's charges, its Ir has four 5d electrons, and in an octahedron spin–orbit coupling usually leaves such an ion with no moment (J = 0). So the real crystal may well have no moments on Ir, and no order of them. In our tests K₂OsBr₆ and Ba₂YIrO₆ kept their moments even with the coupling, though both are really non-magnetic (Warzanowski et al., doi:10.1103/PhysRevB.108.125120, 2023; and Hammerath et al., arXiv:1707.06027, 2017)."]}, "run_times": {"this_property": ["Our DFT code, r²SCAN single point, 323 runs (spin-polarised): from 74 s (44 atoms, 64 k-points) to 7.5 min (88 atoms, 32 k-points) on 16 vCPUs (AMD EPYC), summing to 23 h.", "phonopy, phonon spectrum and thermal properties from given force constants (22 atoms): 2 s on 4 vCPUs (AMD EPYC).", "phonopy, phonon density of states from given force constants (22 atoms): 2 s on 4 vCPUs (AMD EPYC).", "Together these used 373 vCPU-hours."]}}